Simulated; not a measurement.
{"conductor": "Mo (bcc)", "space_group": "Im-3m (229)", "shape": "a free-standing wire along [111]", "atoms_in_the_bare_cut's_repeat": "Mo19", "nominal_diameter_nm_at_r²SCAN's_lattice": 1.18, "series": ["The wires of Mo (bcc) along [111]", "Conductors' bare wires of about 1.25 nm in diameter"], "about": "The ballistic conductance counts the channels that are open along the current, with the atoms at rest. It's the most that this perfect periodic structure could pass, with ideal contacts, and isn't a resistivity: a real line conducts far less once it's longer than a mean free path, and roughness can scatter its surface's states most.", "method": "Plane-wave PAW DFT in VASP, in r²SCAN, PBEsol, RPBE and PBEsol+SOC, at 450 eV, with the datasets Mo_pv, about 11 Å of vacuum and no dipole correction. The structure is r²SCAN's, and in PBEsol and RPBE it's scaled evenly to that method's own bulk volume, without being relaxed again. PBEsol+SOC adds spin–orbit coupling to PBEsol's converged potential, without further self-consistency. The self-consistent run, which gives the work function, has a Gaussian smearing of 0.06 eV, and k-points that span 60 Å or more. In its fixed potential we took the bands and their slopes at 72 k-points in r²SCAN, on a mesh that is 3 times as fine near the Fermi level. Our own script then continued each level linearly across its cell of that mesh, found the chemical potential at 300 K, and averaged the number of open channels over the electrons' energies. The bulk's values are calculated likewise, along the same direction. The nominal diameter and cross-section are those of a cylinder that holds the conductor's atoms at the bulk's mean volume for an atom. The excess energy is at 0 K, over as much of the bulk crystal as its atoms make. 1 fΩ m² is 10⁻¹⁵ Ω m², and one quantum is 77.5 µS.", "structure_found_by": "Of the round cuts of about this diameter through the crystal, we took the one that breaks the fewest bonds for its girth, by a count of bonds and not by DFT. It keeps r²SCAN's bulk lattice along its axis, in the shortest repeat. PBEsol relaxed all its atoms, both as cut and from a shaken start with no symmetry. The shaken one ended no lower, to within 7 meV, so r²SCAN then relaxed the other. Longer repeats and other packings weren't searched, so it needn't be the lowest form, and a real wire might reconstruct or break up. r²SCAN's relaxation has 0.1 eV of smearing, and k-points that span 40 Å or more. With those it also tried a start with parallel moments and one with mixed signs. No moment of 0.1 μB stayed that lowers the cell by 3 meV, so the final runs start with no spin. r²SCAN was also searched again with its final run's settings, from parallel and mixed moments, and the lowest settled state is taken if it's over 3 meV lower, in that method alone and with no further relaxation.", "tests": "Our sums gave free electrons' exact conductance within 1% in one, two and three dimensions, but they can miscount at a node or a small gap, usually upwards, unless the mesh there is very fine. Several metals' bulk conductances are within about 1% of those that a second code, our DFT code, gave by another method, and CoSi's and CuAl2's within 3%. A finer mesh moved most tested bulks' by at most about 1%. In six wires, of Cu, Ru, Mo, NiAl, CoSi and NbAs, a cutoff of 600 eV, 5 Å more vacuum or denser k-points in the self-consistent run moved r²SCAN's conductance by at most 1.3%, its excess energy by 0.2% and its work function by 0.09 eV (2%). Two other settings matter more. ", "lab_check": "The conductance hasn't been checked against measurements. The work functions missed our check, on 24 clean faces of ten elements, in films of 1.5 nm or more, against Derry, Kern and Worth's recommended values (as arXiv:1902.07811 quotes them). On average r²SCAN's were 0.28 eV (5.9%) off, PBEsol's 0.20 eV (4.2%) and RPBE's 0.41 eV (8.7%), mostly too low, where our mark was 5%. Their changes between faces were 38 to 43% off, against a mark of 35%, though about 89% had the right sign.", "results": {"r²SCAN": {"ballistic_conductance_along": {"[111]": {"in_quanta_of_2e2_over_h": 18.1, "per_area_of_the_cross_section_per_fOhm_m2": 1.29, "the_bulk's_per_fOhm_m2": 1.2, "over_the_bulk's": 1.07, "quanta_with_the_chemical_potential_shifted_by_eV": {"-0.2": 15.7, "-0.1": 16.7, "+0.1": 19.6, "+0.2": 23.1}, "conductivity_over_the_bulk's_if_all_states_had_one_lifetime": 0.74}}, "density_of_states_at_the_chemical_potential_per_eV_and_atom_of_the_conductor": 0.934, "the_bulk's_density_of_states": 0.543, "work_function_eV": 4.32, "excess_energy_eV_per_atom": 1.069, "excess_energy_per_nominal_surface_J_m2": 3.22}, "PBEsol": {"lengths_scaled_by": 0.992, "ballistic_conductance_along": {"[111]": {"in_quanta_of_2e2_over_h": 19.5, "per_area_of_the_cross_section_per_fOhm_m2": 1.4, "the_bulk's_per_fOhm_m2": 1.29, "over_the_bulk's": 1.09, "quanta_with_the_chemical_potential_shifted_by_eV": {"-0.2": 16.8, "-0.1": 17.7, "+0.1": 20.0, "+0.2": 24.8}, "conductivity_over_the_bulk's_if_all_states_had_one_lifetime": 0.717}}, "density_of_states_at_the_chemical_potential_per_eV_and_atom_of_the_conductor": 0.959, "the_bulk's_density_of_states": 0.584, "work_function_eV": 4.4, "excess_energy_eV_per_atom": 1.091, "excess_energy_per_nominal_surface_J_m2": 3.34}, "RPBE": {"lengths_scaled_by": 1.0062, "ballistic_conductance_along": {"[111]": {"in_quanta_of_2e2_over_h": 19.1, "per_area_of_the_cross_section_per_fOhm_m2": 1.34, "the_bulk's_per_fOhm_m2": 1.22, "over_the_bulk's": 1.1, "quanta_with_the_chemical_potential_shifted_by_eV": {"-0.2": 16.4, "-0.1": 17.0, "+0.1": 20.1, "+0.2": 24.0}, "conductivity_over_the_bulk's_if_all_states_had_one_lifetime": 0.724}}, "density_of_states_at_the_chemical_potential_per_eV_and_atom_of_the_conductor": 1.0, "the_bulk's_density_of_states": 0.602, "work_function_eV": 4.14, "excess_energy_eV_per_atom": 0.94, "excess_energy_per_nominal_surface_J_m2": 2.8}, "PBEsol+SOC": {"lengths_scaled_by": 0.992, "ballistic_conductance_along": {"[111]": {"in_quanta_of_2e2_over_h": 18.9, "per_area_of_the_cross_section_per_fOhm_m2": 1.36, "the_bulk's_per_fOhm_m2": 1.28, "over_the_bulk's": 1.07, "quanta_with_the_chemical_potential_shifted_by_eV": {"-0.2": 16.1, "-0.1": 17.2, "+0.1": 19.6, "+0.2": 24.0}, "conductivity_over_the_bulk's_if_all_states_had_one_lifetime": 0.681}}, "density_of_states_at_the_chemical_potential_per_eV_and_atom_of_the_conductor": 0.956, "the_bulk's_density_of_states": 0.583}}, "agreement_on_the_conductance_per_area": {"[111]": {"range_across_methods_as_percent_of_their_mean": 9, "it_is": "above the bulk's in every method"}}, "inside_the_wire": {"about": "In r²SCAN. The shares of the conductance along [111] weigh each state by its projections on the atoms' spheres, which favour d orbitals.", "a_bond_joins_atoms_of_the_ideal_cut_within_A": 3.28, "percent_of_the_bulk's_bonds_lost": 23, "mean_change_in_a_bond's_length_percent": -2.0, "widest_distance_across_between_nuclei_A": 9.9, "percent_of_atoms_that_lost_a_bond": 63, "percent_of_the_conductance_on_those": 80}, "structure_in_r²SCAN": {"repeat_A": [[2.7315, 0.0, 0.0]], "currents'_directions": {"[111]": [1.0, 0.0, 0.0]}, "atoms_A": [["Mo", 0.0, 5.325, 9.223], ["Mo", 1.831, 6.62, 11.467], ["Mo", 0.901, 7.916, 9.223], ["Mo", 1.831, 6.62, 6.979], ["Mo", 1.831, 2.734, 9.223], ["Mo", 0.901, 4.03, 6.979], ["Mo", 0.901, 4.03, 11.467], ["Mo", 0.0, 9.118, 11.413], ["Mo", 0.0, 5.325, 13.603], ["Mo", 0.0, 5.325, 4.843], ["Mo", 0.0, 1.532, 7.033], ["Mo", 0.0, 9.118, 7.033], ["Mo", 0.0, 1.532, 11.413], ["Mo", 0.926, 7.794, 13.499], ["Mo", 1.806, 10.263, 9.223], ["Mo", 0.926, 7.794, 4.947], ["Mo", 1.806, 2.856, 4.947], ["Mo", 1.806, 2.856, 13.499], ["Mo", 0.926, 0.387, 9.223]]}, "run_times": ["r²SCAN relaxation of a bulk crystal, in VASP, 2 runs (1 atoms): 13 to 24 s each on 16 vCPUs (AMD EPYC).", "r²SCAN bands of a bulk crystal, in VASP (1 atoms): 185 s on 16 vCPUs (AMD EPYC).", "PBEsol relaxation of a bulk crystal, in VASP, 2 runs (1 atoms): 6 to 12 s each on 16 vCPUs (AMD EPYC).", "PBEsol bands of a bulk crystal, in VASP (1 atoms): 104 s on 16 vCPUs (AMD EPYC).", "RPBE relaxation of a bulk crystal, in VASP, 2 runs (1 atoms): 9 to 10 s each on 16 vCPUs (AMD EPYC).", "RPBE bands of a bulk crystal, in VASP (1 atoms): 79 s on 16 vCPUs (AMD EPYC).", "PBEsol bands with spin–orbit coupling of a bulk crystal, in VASP (1 atoms): 336 s on 16 vCPUs (AMD EPYC).", "PBEsol relaxation of a wire, in VASP, 2 runs (19 atoms): 256 to 352 s each on 32 vCPUs (AMD EPYC).", "r²SCAN relaxation of a wire, in VASP (19 atoms): 470 s on 32 vCPUs (AMD EPYC).", "r²SCAN single point of a wire, in VASP, 4 runs (19 atoms): 510 to 2,483 s each on 32 vCPUs (AMD EPYC, Intel Xeon).", "r²SCAN bands of a wire, in VASP (19 atoms): 2,007 s on 32 vCPUs (AMD EPYC).", "r²SCAN single point of a bulk crystal, in VASP (1 atoms): 33 s on 16 vCPUs (AMD EPYC).", "PBEsol bands of a wire, in VASP (19 atoms): 902 s on 32 vCPUs (AMD EPYC).", "PBEsol single point of a bulk crystal, in VASP (1 atoms): 22 s on 16 vCPUs (Intel Xeon).", "RPBE bands of a wire, in VASP (19 atoms): 1,288 s on 32 vCPUs (AMD EPYC).", "RPBE single point of a bulk crystal, in VASP (1 atoms): 19 s on 16 vCPUs (AMD EPYC).", "PBEsol bands with spin–orbit coupling of a wire, in VASP (19 atoms): 3,153 s on 32 vCPUs (Intel Xeon)."]}